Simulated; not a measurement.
{"formula": "K2MnH9", "space_group": "P-62m", "property": "band gap under pressure", "method": {"name": "r²SCAN, from cells of slightly less and more volume with the shape and atoms relaxed, at 0 K", "program": "dft", "known_error": "In our tests of r²SCAN on nine mostly stiff crystals without moments, the gap's dE/d ln V was on average 1.0 eV from the measured one and its dE/dP 7 meV per GPa, though a soft crystal's error per GPa can be many times that."}, "notes": ["The remaining notes are on the crystal's structure and ground state.", "The gap in r²SCAN is typically 20 to 30% too narrow, by our tests."], "caution": "Some of these results are doubtful; see the notes after them.", "structure": {"cell": {"a": 9.196, "c": 5.371}, "sites": [["K", "3f", 0.4089, 0, 0], ["K", "3g", 0.7385, 0, 0.5], ["Mn", "1a", 0, 0, 0], ["Mn", "2d", "1/3", "2/3", 0.5], ["H", "3f", 0.8348, 0, 0], ["H", "6i", 0.1203, 0, 0.1981], ["H", "6k", 0.1535, 0.5219, 0.5], ["H", "12l", 0.2307, 0.6922, 0.2952]], "relaxed_in": "r²SCAN", "starting_structure": "a guess, made by putting other elements into another crystal's structure, and relaxing or resizing it with learned potentials"}, "values": {"gap_slope_with_pressure_meV_per_GPa": 17.8, "gap_slope_with_log_volume_eV": -0.37, "least_direct_gap_slope_with_log_volume_eV": -0.86, "hydrostatic_bulk_modulus_GPa": 20.9}, "ground_state": {"method": "r²SCAN", "program": "dft", "energy_above_hull_meV_per_atom": 0, "band_gap_eV": 4.35, "magnetic_order": "none"}, "notes_on_the_results": {"notes": ["With 2% less and more volume (steps of 0.02 in ln V), and the shape and atoms relaxed, the pressure changes by +0.43 and −0.41 GPa, which is a bulk modulus of 20.9 GPa. Each 1% of volume changes a by 0.31% and c by 0.39%.", "The r²SCAN gap changes by +6 meV when squeezed and by −9 meV when stretched, so dE/d ln V is −0.37 eV and dE/dP is 17.8 meV per GPa.", "The least direct gap changes by +20 meV when squeezed and by −14 meV when stretched, so its dE/d ln V is −0.86 eV and its dE/dP is 40.9 meV per GPa.", "A slope of under 1 eV in the volume is within the method's error, so even its sign is unsure."]}, "run_times": {"this_property": ["r²SCAN relaxation in a fixed cell, 7 runs (36 atoms, 112 k-points): from 14 s (1 step) to 27 s (3 steps) on 16 vCPUs (Intel Xeon), summing to 2.2 min.", "r²SCAN single point with band energies, 3 runs (36 atoms, 45 k-points, bands at 25 k-points): 8 to 10 s each on 16 vCPUs (Intel Xeon), summing to 26 s.", "Together these used 43 vCPU-minutes."]}}